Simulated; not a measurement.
{"formula": "BiOBr", "space_group": "P4/nmm", "property": "relaxed structure and ground state", "method": {"name": "rev-vdW-DF2", "program": "VASP 6.6.1", "in_general": "The crystal is relaxed with density functional theory in VASP, a plane-wave PAW code, using rev-vdW-DF2, a nonlocal van der Waals functional, with spin. DFT starts from a learned potential's guess (PET-MAD or PET-OMat) where that lies near the starting structure, and from the starting structure too where the guess goes far. A few collinear magnetic orders are tried wherever a moment survives, and the relaxation keeps the starting symmetry unless such an order lowers it. All this is at 0 K, for perfectly ordered crystals, without zero-point energy, spin–orbit coupling or a Hubbard U. VASP gives the energies, forces and stresses, and our own optimiser moves the atoms and the cell, with the stress corrected for the finite cutoff.", "caveats": ["Spin–orbit coupling, which is left out, may narrow this gap. In our tests on 266 insulators with bismuth, pooled over methods from PBE and r²SCAN to hybrids and G₀W₀, it took 0.45 eV off the gap in the median, and up to 1.7."]}, "values": {"volume_Å3_per_atom": 21.26, "density_g_per_cm3": 7.94, "formation_energy_eV_per_atom": -1.223, "band_gap_eV": 2.13, "least_direct_gap_eV": 2.28, "magnetic_order": "none"}, "structure": {"origin_choice": 2, "cell": {"a": 3.944, "c": 8.202}, "sites": [["Bi", "2c", 0.25, 0.25, 0.1536], ["O", "2a", 0.75, 0.25, 0], ["Br", "2c", 0.25, 0.25, 0.6565]], "relaxed_in": "rev-vdW-DF2", "starting_structure": "a measured one from the Crystallography Open Database", "before_relaxation": {"space_group": "P4/nmm", "origin_choice": 2, "cell": {"a": 3.916, "c": 8.077}, "sites": [["Bi", "2c", 0.25, 0.25, 0.154], ["O", "2a", 0.75, 0.25, 0], ["Br", "2c", 0.25, 0.25, 0.653]]}}, "measured": ["Measured at an unlisted temperature: a = 3.916 Å and c = 8.077 Å (Wyckoff, Crystal Structures, volume 1, 1963; COD 9009161). The relaxed volume is 3.0% larger. In the measured cell, the relaxed fractional coordinates put every atom within 0.03 Å of its measured place."], "notes_on_the_results": {"notes": ["Relaxed BiOBr: space group P4/nmm, 6 atoms in the primitive cell, 21.26 Å³ per atom, 7.94 g/cm³", "Neighbours: Bi has 4 O at 2.34 Å and 4 Br at 3.19 Å [BiO₄Br₄ square antiprism]. O has 4 Bi at 2.34 Å. Br has 4 Bi at 3.19 Å. The shortest Bi–Bi distance is 3.76 Å.", "The strongest bonds, judged by their lengths, form layers, and the shortest contact between those is Br–Br at 3.79 Å.", "Formation energy: −1.223 eV per atom, from rhombohedral Bi (space group R-3m), O₂ molecules and solid Br₂ (space group Cmce).", "Magnetism: no moments survive from a start with parallel spins.", "Band gap (rev-vdW-DF2): 2.13 eV, indirect, from a point near k = (0.42, 0, 0.5) to Z. The least direct gap is 2.28 eV, at Z. Spin–orbit coupling, which is left out, may narrow this gap. In our tests on 266 insulators with bismuth, pooled over methods from PBE and r²SCAN to hybrids and G₀W₀, it took 0.45 eV off the gap in the median, and up to 1.7. Here k is in the reciprocal axes of the conventional cell."]}, "run_times": {"this_calculation": ["VASP, rev-vdW-DF2 single point (6 atoms, 75 k-points, spin-polarised, light settings): 25 s on 16 vCPUs (AMD EPYC).", "The learned potential PET-OMat, finite-difference Hessian to precondition DFT's relaxation, 2 runs (6 atoms): 12 s each on 4 vCPUs (AMD EPYC).", "VASP, rev-vdW-DF2 relaxation, 2 runs (6 atoms, 3 steps): 74 s (75 k-points) and 2.1 min (192 k-points) on 16 vCPUs (Intel Xeon).", "VASP, rev-vdW-DF2 single point with band energies (6 atoms, 64 k-points, bands at 105 k-points): 61 s on 16 vCPUs (AMD EPYC).", "Together these used 77 vCPU-minutes."]}}